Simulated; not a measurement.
{"material": "amorphous In₇₇Ga₁₇Sn₆ oxide", "nominal_atomic_percent": {"Ga": 6.72, "In": 30.43, "O": 60.47, "Sn": 2.37}, "how_its_cells_were_made": "The learned potential PET-MAD-S 1.6 cooled 6 melts of about 101 atoms (starting temperature 2900 to 3700 K) at 64 to 250 K/ps, with its pressure corrected to DFT's, to 45% of their starting temperature, and then to 300 K in a few ps. VASP, in r²SCAN+rVV10 without spin, then relaxed each glass's atoms and volume at 0 K. Springs kept the hot anions from pairing. So fast a quench leaves more disorder than a real glass has, and the composition may really crystallise or unmix.", "cell": "Number 1 of 6. One cell's values scatter about the glass's.", "atoms_in_the_cell": {"Ga": 7, "In": 31, "O": 61, "Sn": 2}, "structure": {"method": "A learned potential's quench, last relaxed in r²SCAN+rVV10 by our DFT code.", "cubic_cell_side_angstrom": 10.941, "positions_angstrom": {"Ga": [[5.91, 3.89, 3.59], [5.8, 1.61, 1.14], [0.29, 7.47, 6.25], [9.72, 10.54, 6.47], [2.71, 5.3, 4.78], [1.23, 1.12, 7.95], [10.86, 0.59, 2.25]], "In": [[6.42, 1.53, 9.07], [3.79, 9.92, 8.23], [2.59, 3.24, 2.13], [9.83, 9.06, 3.62], [6.4, 3.86, 7.04], [2.74, 6.62, 10.25], [4.38, 6.72, 7.56], [4.5, 7.7, 4.55], [9.5, 0.54, 10.39], [7.6, 6.42, 2.56], [3.7, 3.43, 9.55], [8.39, 6.63, 7.2], [4.16, 0.19, 3.29], [4.66, 9.38, 0.45], [6.69, 5.06, 10.14], [2.0, 8.71, 2.51], [8.66, 3.4, 2.0], [1.78, 10.26, 5.44], [7.58, 8.99, 9.28], [1.4, 4.46, 7.33], [4.02, 1.96, 6.01], [2.35, 0.55, 0.07], [0.51, 5.74, 2.22], [0.25, 3.23, 10.4], [0.37, 9.06, 8.81], [7.46, 1.53, 4.75], [0.93, 2.52, 4.73], [9.29, 4.68, 4.85], [9.28, 3.05, 7.74], [7.68, 9.84, 1.37], [6.47, 9.93, 6.31]], "O": [[7.57, 3.4, 9.07], [7.69, 1.9, 6.9], [7.36, 4.92, 1.14], [10.59, 5.07, 0.38], [9.71, 2.33, 0.62], [10.69, 4.57, 8.74], [5.72, 3.03, 5.21], [2.95, 5.27, 8.64], [5.78, 10.71, 1.87], [0.72, 10.28, 3.45], [10.73, 3.56, 6.15], [10.58, 9.13, 5.55], [4.69, 5.52, 10.88], [8.28, 4.66, 6.71], [6.03, 5.62, 8.13], [2.96, 0.41, 7.0], [0.81, 7.51, 10.2], [5.38, 2.69, 10.59], [4.27, 4.42, 2.99], [2.65, 3.61, 5.77], [9.66, 6.68, 5.44], [4.16, 10.94, 10.08], [0.75, 2.15, 2.68], [8.27, 10.56, 5.34], [4.32, 5.91, 5.64], [2.31, 5.27, 1.1], [1.52, 6.12, 6.04], [7.16, 5.11, 4.12], [3.86, 8.04, 9.11], [6.74, 2.48, 2.58], [8.09, 8.35, 2.83], [3.03, 10.27, 1.61], [1.97, 2.72, 8.42], [3.34, 7.79, 0.98], [9.52, 5.21, 2.83], [5.56, 0.39, 4.98], [5.54, 7.18, 2.77], [0.3, 0.77, 6.32], [4.08, 1.81, 1.96], [9.15, 10.88, 2.53], [6.11, 10.51, 8.29], [7.45, 8.37, 7.32], [0.38, 0.13, 0.54], [0.21, 7.73, 2.56], [1.62, 10.67, 9.14], [4.88, 2.61, 7.89], [7.34, 0.76, 10.86], [1.46, 4.42, 3.61], [3.28, 9.37, 4.16], [8.28, 6.55, 9.5], [2.68, 1.2, 4.51], [9.05, 2.68, 4.04], [1.63, 8.76, 7.05], [9.07, 9.43, 10.68], [4.79, 8.61, 6.45], [10.49, 1.77, 8.94], [2.2, 2.69, 0.08], [6.48, 8.56, 0.05], [10.35, 7.29, 7.96], [9.57, 10.19, 8.26], [2.88, 6.75, 3.46]], "Sn": [[10.22, 6.25, 9.78], [4.11, 6.08, 1.84]]}}, "density": {"method": "The volume that VASP's r²SCAN+rVV10 gave after the learned potential's quench.", "known_error": "It was 4% from the measured density (root mean square) in 45 oxide glasses and dense films.", "g_per_cm3": 6.67}, "thermal_conductivity": {"method": "Calculated by the harmonic theory of Allen and Feldman, in r²SCAN+rVV10 without spin, by our plane-wave PAW DFT code. That relaxed the cell's atoms again at its volume, to 0.003 eV/Å, and found its force constants by perturbation theory, at 500 eV and Γ. They were interpolated to 4×4×4 wavevectors, with the long-ranged forces of the Born charges. A mode's diffusivity sums its couplings to the others by the heat flux, and we gave that sum's delta function a Gaussian's standard deviation of 1 meV, which is four spacings of the lower half of the modes. The modes have Bose–Einstein statistics, and the structure is frozen at every temperature. Anharmonicity, the long free paths of sound waves, any electrons' heat and a film's interfaces are left out.", "known_error": "It usually reads low, and it failed its check on films. For about 55 bulk oxide glasses at room temperature, it gave a median 0.8 of the measured value, and 0.65 to 1.1 for eight in ten. About a quarter of those were measured as diffusivities, which we multiplied by our own heat capacities. For 19 oxide and nitride films the median was 0.8 too, but that range was 0.5 to 1.6, and it predicted the changes between one laboratory's films no better than assuming none. In–Zn and In–Ga–Zn oxides read 0.45 to 0.75, and no oxide of Hf or Zr could be checked. Other temperatures are nearly unchecked, and the cold values can be much lower still, as Si₃N₄'s was at 100 K.", "at_300_k_w_per_m_k": 0.793, "along_x_y_and_z_at_300_k_w_per_m_k": [0.747, 0.799, 0.832], "by_temperature_w_per_m_k": {"100 K": 0.439, "150 K": 0.581, "200 K": 0.679, "250 K": 0.746, "300 K": 0.793, "400 K": 0.848, "500 K": 0.878, "600 K": 0.895}}, "dielectric_response": {"method": "Perturbation theory in r²SCAN+rVV10 by our DFT code, on a shifted 2×2×2 mesh, with the ions' part from the harmonic modes at Γ. One soft mode can dominate that part in a cell.", "known_error": "These weren't themselves checked against measurements. In 356 oxide cells both constants were a median 2% above those of a method in VASP, whose static constant erred by about 25% against measured oxides. That one was 1.6 to 1.8 times too high for five of nine films with much La or Zr, and only 0.4 to 0.6 of the four highest measured constants, those of Nb₂O₅, SrTa₂O₆, LaLuO₃ and a bismuth borate.", "electronic_dielectric_constant": 4.38, "static_dielectric_constant": 17.2, "mean_born_charges_e": {"Ga": 3.0, "In": 3.27, "O": -2.13, "Sn": 3.76}}, "notes_on_the_results": {"remarks": ["2 of the 6 melts showed Bragg peaks at first, and ended amorphous only when cooled again, faster."]}, "run_times": ["r²SCAN+rVV10 relaxation, perturbation theory with a field and Allen–Feldman sums in our DFT code (101 atoms): 706 s on 16 vCPUs (AMD EPYC)."]}